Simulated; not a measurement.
{"formula": "SrPd2Au", "space_group": "R-3m", "property": "Bader charges", "method": {"name": "r²SCAN, with Bader's analysis of the density", "program": "our DFT code", "known_error": "In our tests on over 100 crystals, our DFT code's and VASP's mean charges of an element differed by 0.01 e in the median, and by about 0.3 e at most, in perchlorates, where our DFT code's match a calculation with all the electrons."}, "notes": ["Sites are numbered by element in the order of the structure's list, and are given only where an element's atoms differ by 0.05 e or more.", "A Bader charge is not an oxidation state: in a salt it's usually smaller, and in an alloy it also counts how the atoms share the space.", "Our own script averages the atoms' charges, and gives any maximum of the density on a bond between two like atoms of a non-metal or metalloid to those atoms.", "Electrons between the atoms, as in an electride, count as an atom's unless the density has a maximum there.", "The values leave out spin–orbit coupling."], "structure": {"cell": {"a": 5.578, "c": 26.946}, "sites": [["Sr", "3a", 0, 0, 0], ["Sr", "6c", 0, 0, 0.1386], ["Pd", "18h", 0.1654, 0.8346, 0.2496], ["Au", "3b", 0, 0, 0.5], ["Au", "6c", 0, 0, 0.3329]], "relaxed_in": "r²SCAN", "starting_structure": "a calculated one from the Alexandria database"}, "values": {"mean_charges_e": {"Sr": 1.39, "Pd": -0.43, "Au": -0.53}, "charges_of_unlike_sites_e": {"Sr1": 1.46, "Sr2": 1.36, "Au1": -0.7, "Au2": -0.44}, "mean_basin_volumes_Å3": {"Sr": 18.1, "Pd": 20.3, "Au": 22.0}}, "ground_state": {"method": "r²SCAN", "program": "our DFT code", "energy_above_hull_meV_per_atom": 0, "magnetic_order": "none"}, "run_times": {"this_property": ["Our DFT code, r²SCAN single point with Bader charges (12 atoms, 392 k-points): 28 s on 4 vCPUs (AMD EPYC)."]}}